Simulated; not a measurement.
{"formula": "TlAg(BF4)2", "space_group": "R-3", "property": "Bader charges", "method": {"name": "r²SCAN, with Bader's analysis of the density", "program": "our DFT code", "known_error": "In our tests on over 100 crystals, our DFT code's and VASP's mean charges of an element differed by 0.01 e in the median, and by about 0.3 e at most, in perchlorates, where our DFT code's match a calculation with all the electrons."}, "notes": ["A Bader charge is not an oxidation state: in a salt it's usually smaller, and in an alloy it also counts how the atoms share the space.", "Our own script averages the atoms' charges, and gives any maximum of the density on a bond between two like atoms of a non-metal or metalloid to those atoms.", "The values leave out spin–orbit coupling.", "The remaining notes are on the crystal's structure and ground state.", "r²SCAN puts Cu's and Ag's filled d levels too high, so such a compound's gap is typically 1 to 2 eV too narrow, and can close.", "With spin–orbit coupling a gap in r²SCAN is usually too narrow, so it needn't be nearer the real one than the gap without."], "structure": {"cell": {"a": 5.096, "c": 23.097}, "sites": [["Tl", "3a", 0, 0, 0], ["Ag", "3b", 0, 0, 0.5], ["B", "6c", 0, 0, 0.2486], ["F", "6c", 0, 0, 0.3096], ["F", "18f", 0.0345, 0.2757, 0.7711]], "relaxed_in": "r²SCAN", "starting_structure": "a calculated one from the Alexandria database"}, "values": {"mean_charges_e": {"Tl": 0.94, "Ag": 0.86, "B": 2.52, "F": -0.85}, "mean_basin_volumes_Å3": {"Tl": 28.4, "Ag": 20.6, "B": 1.0, "F": 15.1}}, "ground_state": {"method": "r²SCAN", "program": "our DFT code", "energy_above_hull_meV_per_atom": 13, "magnetic_order": "none"}, "repeats": [{"of": "Bader's analysis", "report": ["The program critic2 divided VASP's r²SCAN density of our DFT code's structure among the atoms by Bader's method.", "Bader charges, in e, as each element's mean: Tl +0.93, Ag +0.86, B +2.50 and F −0.85."]}], "run_times": {"this_property": ["Our DFT code, r²SCAN single point with Bader charges (12 atoms, 256 k-points): 24 s on 4 vCPUs (Intel Xeon)."]}}